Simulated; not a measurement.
{"conductor": "NiAl (CsCl type)", "boundary": "Σ11 (441)/(-2-25)[1-10] asymmetric tilt boundary", "disorientation_deg": 50.5, "series": ["The resistance of grain boundaries in NiAl (CsCl type): the misorientation of the (113) twin, on other planes through [1-10]", "The resistance of the Σ11 (441)/(-2-25)[1-10] asymmetric tilt boundary in cubic conductors"], "method": "Landauer transmission at zero bias between two semi-infinite perfect crystals, from plane-wave PAW DFT in our DFT code, in r²SCAN, PBEsol and LAK (the meta-GGA of Lebeda, Aschebrock and Kümmel), all on one structure. The junction's potential comes from a slab of 219 atoms, with about 15 Å or more of each crystal, k-points that span 38 Å or more, a Gaussian smearing of 0.1 eV and no search for lower electronic states. The program then solved that slab again with Fermi–Dirac occupations at 300 K, on k-points that it chose for an error of 1% in the resistance (155 inequivalent ones in r²SCAN, where the table of runs counts the first run's). Each crystal's potential comes from a bulk run of its own. The plane waves fade out smoothly around 480 eV in r²SCAN, 360 eV in PBEsol and 570 eV in LAK. The conductance per area, G, is averaged over the electrons' energies at 300 K, with the atoms at rest, and is summed over 241 inequivalent k-points in r²SCAN, which the program refined. With G₁ and G₂ the perfect crystals' ballistic conductances, the specific resistance is 1/G − (1/G₁ + 1/G₂)/2, a formula that takes the arriving electrons' directions to be randomised. 1 fΩ m² is 10⁻¹⁵ Ω m².", "structure_found_by": "The clean boundary is flat, ordered and at 0 K. 280 trials on interatomic potentials, ranked by the learned potential PET-MAD, proposed its forms, at the crystal's own composition. r²SCAN relaxed the best in a periodic bicrystal, whose boundaries are about 13 Å apart, and this is the lowest that ended soundly, or the simplest that ties with it. It was then set between two perfect crystals at r²SCAN's lattice, which were held at the offset of that bicrystal's grains, and r²SCAN relaxed the 25 Å between them again, in a slab with about 7 Å or more of each.", "tests": "On 15 ordered grain boundaries in 11 conductors, 25 Å of each crystal in the slab changed the resistance by at most 0.5%. Relaxing a region about 10 Å thicker around each of those boundaries changed its resistance by at most 2%. As a second code, SIESTA with TBtrans repeated 200 of our smaller ordered boundaries in PBEsol, on the same structures and by the same formula. Of those, 95 had a guest, and 183 were drawn at random. It gave no result on 2 more. Our DFT code's whole resistance differed from SIESTA's by a median 1.3%, and by at most 20%.", "lab_check": "We found no usable measurement of the resistance of a boundary or fault in such a compound. On elemental metals' clean boundaries this method missed its lab check, as in earlier studies, since real polycrystals resisted up to several times as much.", "results": {"r²SCAN": {"specific_resistance_fOhm_m2": 0.738, "conductance_per_fOhm_m2": 0.5868, "perfect_crystal's_ballistic_conductance_per_fOhm_m2": {"lower grain": 1.04, "upper grain": 1.03}, "percent_of_channels_reflected": {"lower grain": 43.6, "upper grain": 43.1}, "percent_that_must_reflect_for_want_of_a_channel_at_the_same_wavevector_of_this_cell": {"lower grain": 10.0, "upper grain": 9.0}, "program's_estimate_of_the_k_sum's_error_in_the_conductance_percent": 0.6}, "PBEsol": {"specific_resistance_fOhm_m2": 0.705, "conductance_per_fOhm_m2": 0.6001, "perfect_crystal's_ballistic_conductance_per_fOhm_m2": {"lower grain": 1.04, "upper grain": 1.04}, "percent_of_channels_reflected": {"lower grain": 42.6, "upper grain": 42.0}, "percent_that_must_reflect_for_want_of_a_channel_at_the_same_wavevector_of_this_cell": {"lower grain": 10.0, "upper grain": 9.0}, "program's_estimate_of_the_k_sum's_error_in_the_conductance_percent": 0.6}, "LAK": {"specific_resistance_fOhm_m2": 0.787, "conductance_per_fOhm_m2": 0.57, "perfect_crystal's_ballistic_conductance_per_fOhm_m2": {"lower grain": 1.04, "upper grain": 1.03}, "percent_of_channels_reflected": {"lower grain": 45.2, "upper grain": 44.5}, "percent_that_must_reflect_for_want_of_a_channel_at_the_same_wavevector_of_this_cell": {"lower grain": 10.0, "upper grain": 9.0}, "program's_estimate_of_the_k_sum's_error_in_the_conductance_percent": 0.6}}, "range_across_methods_as_percent_of_their_mean": 11.1, "resistivity_that_one_such_boundary_across_a_line_every_10_nm_would_add_uOhm_cm": {"r²SCAN": 7.38, "PBEsol": 7.05, "LAK": 7.87}, "copper_calculated_likewise": {"boundary": "Σ5 (210)[001] symmetric tilt boundary", "specific_resistance_fOhm_m2": {"r²SCAN": 0.142, "PBEsol": 0.14, "LAK": 0.146}, "this_boundary's_over_that": {"r²SCAN": 5.2, "PBEsol": 5.0, "LAK": 5.4}}, "the_boundary": {"about": "In r²SCAN, for the clean boundary in the periodic bicrystal. A bond joins unlike atoms within 3.1 Å. An atom is disturbed if its neighbours lie, as a root mean square, over a tenth of the shortest bond from their places in either grain.", "lattice_constants_A": [2.864, 2.864, 2.864], "energy_J_m2": 1.075, "excess_volume_A3_per_A2": 0.36, "repeat's_area_A2": 47.1, "the_boundary's_plane_is": "no mirror or glide plane", "disturbed_atoms_per_nm2": 38.2, "net_bonds_missing_per_nm2": 12.7, "shortest_distances_A": {"bicrystal": {"Al–Al": 2.69, "Al–Ni": 2.24, "Ni–Ni": 2.4}, "bulk": {"Al–Al": 2.86, "Al–Ni": 2.48, "Ni–Ni": 2.86}}}, "its_electrons": {"method": "r²SCAN", "percent_reflected_at_0.15_eV_below_the_Fermi_level_at_it_and_0.15_eV_above": [44, 43, 44]}, "structure": {"repeat_in_the_plane_A": [[4.05, 0.0, 0.0], [2.025, 11.6327, 0.0]], "lower_crystal": {"fills_the_heights_below_A": -0.312, "vectors_A": [[4.05, 0.0, 0.0], [-2.025, 11.6327, 0.0], [0.0, -2.82, 0.4985]], "atoms_A": [["Ni", 2.025, 0.0, 5.795], ["Al", 2.025, -1.058, 8.038]]}, "atoms_between_A": [["Ni", 2.025, 10.577, -0.191], ["Al", 4.05, 9.167, 0.065], ["Ni", 2.025, 7.76, 0.312], ["Al", 4.05, 6.351, 0.556], ["Ni", 2.025, 4.94, 0.816], ["Al", 4.05, 3.528, 1.053], ["Ni", 2.025, 2.117, 1.313], ["Al", 4.05, 0.704, 1.556], ["Ni", 4.05, 10.927, 1.815], ["Al", 2.025, 9.518, 2.057], ["Ni", 4.05, 8.112, 2.315], ["Al", 2.025, 6.703, 2.552], ["Ni", 4.05, 5.297, 2.798], ["Al", 2.025, 3.884, 3.048], ["Ni", 4.05, 2.472, 3.293], ["Al", 2.025, 1.057, 3.55], ["Ni", 2.025, 11.271, 3.8], ["Al", 4.05, 9.865, 4.066], ["Ni", 2.025, 8.453, 4.304], ["Al", 4.05, 7.05, 4.559], ["Ni", 2.025, 5.648, 4.787], ["Al", 4.05, 4.243, 5.036], ["Ni", 2.025, 2.832, 5.278], ["Al", 4.05, 1.418, 5.523], ["Ni", 2.025, 0.001, 5.792], ["Al", 2.025, 10.21, 6.056], ["Ni", 4.05, 8.79, 6.314], ["Al", 2.025, 7.388, 6.574], ["Ni", 4.05, 5.995, 6.803], ["Al", 2.025, 4.596, 7.042], ["Ni", 4.05, 3.194, 7.256], ["Al", 2.025, 1.792, 7.534], ["Ni", 4.05, 0.388, 7.74], ["Al", 4.05, 10.567, 8.036], ["Ni", 2.025, 9.134, 8.326], ["Al", 4.05, 7.739, 8.573], ["Ni", 2.025, 6.315, 8.885], ["Al", 4.05, 4.938, 9.007], ["Ni", 2.025, 3.602, 9.339], ["Al", 4.05, 2.153, 9.448], ["Ni", 2.025, 0.727, 9.787], ["Al", 2.025, 10.97, 9.892], ["Ni", 4.05, 9.479, 10.346], ["Al", 2.025, 8.037, 10.598], ["Ni", 4.05, 6.604, 10.754], ["Ni", 4.05, 3.853, 11.154], ["Al", 2.025, 5.348, 11.451], ["Ni", 4.05, 1.102, 11.558], ["Al", 2.025, 2.487, 11.565], ["Ni", 2.025, 9.971, 11.948], ["Al", 4.05, 11.349, 12.18], ["Al", 4.05, 8.199, 12.652], ["Ni", 4.05, 5.519, 13.061], ["Al", 4.05, 2.822, 13.356], ["Ni", 4.05, 0.242, 13.791], ["Ni", 2.025, 7.058, 14.001], ["Al", 2.025, 9.482, 14.131], ["Al", 2.025, 4.569, 14.221], ["Ni", 2.025, 2.024, 14.498], ["Al", 4.05, 11.214, 14.978], ["Ni", 4.05, 8.664, 15.174], ["Al", 4.05, 6.293, 15.314], ["Ni", 4.05, 3.865, 15.521], ["Al", 4.05, 1.39, 15.877], ["Ni", 2.025, 10.561, 16.222], ["Al", 2.025, 8.013, 16.391], ["Ni", 2.025, 5.554, 16.581], ["Al", 2.025, 3.115, 16.794], ["Ni", 2.025, 0.681, 17.177], ["Al", 4.05, 9.802, 17.399], ["Ni", 4.05, 7.315, 17.593], ["Al", 4.05, 4.859, 17.825], ["Ni", 4.05, 2.412, 18.106], ["Al", 2.025, 11.589, 18.408], ["Ni", 2.025, 9.116, 18.616], ["Al", 2.025, 6.626, 18.845], ["Ni", 2.025, 4.155, 19.086], ["Al", 2.025, 1.717, 19.384], ["Ni", 4.05, 10.873, 19.645], ["Al", 4.05, 8.395, 19.855], ["Ni", 4.05, 5.934, 20.071], ["Al", 4.05, 3.467, 20.352], ["Ni", 4.05, 0.994, 20.63], ["Al", 2.025, 10.153, 20.871], ["Ni", 2.025, 7.687, 21.1], ["Al", 2.025, 5.223, 21.339], ["Ni", 2.025, 2.762, 21.615], ["Al", 2.025, 0.291, 21.873], ["Ni", 4.05, 9.449, 22.11], ["Al", 4.05, 6.982, 22.341], ["Ni", 4.05, 4.523, 22.596], ["Al", 4.05, 2.056, 22.857], ["Ni", 2.025, 11.218, 23.104], ["Al", 2.025, 8.745, 23.351], ["Ni", 2.025, 6.278, 23.592], ["Al", 2.025, 3.818, 23.849], ["Ni", 2.025, 1.348, 24.106], ["Al", 4.05, 10.509, 24.348], ["Ni", 4.05, 8.04, 24.598]], "upper_crystal": {"fills_the_heights_above_A": 24.723, "vectors_A": [[-4.05, 0.0, 0.0], [2.025, -11.6327, 0.0], [0.0, -4.9351, 0.4985]], "atoms_A": [["Ni", 4.05, -2.532, 18.616], ["Al", 4.05, -4.999, 18.865]]}}, "run_times": ["r²SCAN relaxation between two leads, in our DFT code (155 atoms): 15 s on one H200.", "r²SCAN transmission in our DFT code (219 atoms): 393 s on one H200.", "PBEsol transmission in our DFT code (219 atoms): 283 s on one H200.", "LAK transmission in our DFT code (219 atoms): 1,014 s on one H200."]}